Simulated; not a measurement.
{"formula": "Ti5Sb3P", "space_group": "P6_3/mcm", "property": "electric field gradients and quadrupole couplings", "method": {"name": "r²SCAN", "program": "dft", "known_error": "In our tests on 74 crystals, 83 quadrupole couplings of various elements lay typically 10% from the measured ones, and within 25% four times in five, though small ones can be far off."}, "notes": ["The gradients are for atoms at rest. Vzz is the tensor's principal value of largest size. A coupling is the size of eQVzz/h, for the isotope's tabulated quadrupole moment Q (Stone, IAEA, INDC(NDS)-0833, 2021). A site's number counts its element's sites in the structure's order.", "Spin–orbit coupling is left out, which can move the gradients at and beside Sb. In our tests it moved some heavy elements' by next to nothing, and Bi's in Bi₂Se₃ by over half."], "caution": "Some of these results are doubtful; see the notes after them.", "values": {"sites": {"Ti1": {"Vzz_1e21_V_per_m2": -2.99, "asymmetry": 0.0, "isotope": "49Ti", "quadrupole_coupling_size_MHz": 17.9, "highest_NQR_line_MHz": 3.83}, "Ti2": {"Vzz_1e21_V_per_m2": -2.15, "asymmetry": 0.85, "isotope": "49Ti", "quadrupole_coupling_size_MHz": 12.8, "highest_NQR_line_MHz": 2.54}, "Sb": {"Vzz_1e21_V_per_m2": 13.5, "asymmetry": 0.75, "Vzz_axis": "along c", "isotope": "121Sb", "quadrupole_coupling_size_MHz": 177, "highest_NQR_line_MHz": 48.8}, "P": {"Vzz_1e21_V_per_m2": 4.89, "asymmetry": 0.0}}}, "structure": {"cell": {"a": 8.108, "c": 5.571}, "sites": [["Ti", "4d", "1/3", "2/3", 0], ["Ti", "6g", 0.2521, 0, 0.25], ["Sb", "6g", 0.6008, 0, 0.25], ["P", "2b", 0, 0, 0]], "relaxed_in": "r²SCAN", "starting_structure": "a guess, made by putting other elements into another crystal's structure, and relaxing or resizing it with learned potentials"}, "ground_state": {"method": "r²SCAN", "program": "dft", "energy_above_hull_meV_per_atom": 50, "magnetic_order": "none"}, "notes_on_the_results": {"notes": ["By Löwdin's projections, Sb's p orbital along the axis of Vzz holds 1.18 electrons, and the two across it 1.28 each on average. These counts move charge from anions to cations, so they compare only between sites with like neighbours, and to about 0.03 electron. In our tests an imbalance of under 0.2 electron followed the gradient poorly.", "At Ti1, Ti2 and P, a coarser mesh of k-points may change the gradient by up to a quarter, or by 0.04 × 10²¹ V/m² where it is small.", "Where the asymmetry is near 1, Vzz's sign and axis say little."]}, "run_times": {"this_property": ["r²SCAN single point with electric field gradients (18 atoms, 768 k-points): 12 s on 16 vCPUs (AMD EPYC).", "r²SCAN single point with electric field gradients (18 atoms, 324 k-points): 52 s on 4 vCPUs (Intel Xeon).", "r²SCAN single point (18 atoms, 324 k-points): 97 s on 4 vCPUs (Intel Xeon).", "Together these used 13 vCPU-minutes."]}}